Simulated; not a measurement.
{"formula": "NiIBr", "space_group": "P6_3mc", "property": "relaxed structure and formation energy", "method": {"name": "r²SCAN+U+rVV10 (U = 2.4 eV on Ni)", "program": "our DFT code", "known_error": "On oxides and halides with a U in our tests, it missed measured formation enthalpies by 0.03 eV per atom and volumes by 2% on average. Its competing phases and elements may have used any of our builds. Put on one zero, their energies agreed within 0.13 meV per atom in nine of ten, but about one magnetic run in fifty ended in another state."}, "notes": ["A learned potential took the relaxation's first steps, and DFT finished it. No distortion of lower symmetry was looked for, except any that an order of spins or orbitals brings, so the crystal may be unstable against one.", "The values with spin–orbit coupling rest on a further run, with no atom moved and the spins started along c. All the others leave it out. In our tests on six compounds, our DFT code and VASP differed by 0.01 eV per atom on average in the coupling's effect on the formation energy.", "The hull is built from a list of measured and predicted phases of these elements, in the same method. Most of those were relaxed by a learned potential and then loosely by DFT, which in a few left the potential's cell as it was.", "The energies of the metals with a U, and of O₂, F₂ and Cl₂, each have a shift that is fitted to measured formation enthalpies.", "The formation energy is relative to Ni's fitted energy, solid I₂ and solid Br₂.", "Our list of phases has no other structure of this formula, so none was compared.", "A non-collinear magnetic order, of which none was calculated, may be lower.", "In our tests on five chlorides and bromides, the gap in r²SCAN with a U was up to 1.5 eV too narrow.", "With spin–orbit coupling a gap in r²SCAN+U+rVV10 is usually too narrow, so it needn't be nearer the real one than the gap without.", "r²SCAN+U+rVV10 can choose the wrong magnetic order, or give one to a crystal that really has none."], "structure": {"cell": {"a": 3.819, "c": 12.698}, "sites": [["Ni", "2b", "1/3", "2/3", 0], ["I", "2a", 0, 0, 0.1247], ["Br", "2b", "1/3", "2/3", 0.3905]], "relaxed_in": "r²SCAN+U+rVV10 (U = 2.4 eV on Ni)", "before_relaxation": {"source": "a calculated one, made by putting other elements into a structure from the Materials Project or the Crystallography Open Database and relaxing it with the learned potential PET-OMat", "space_group": "Cmc2_1", "cell": {"a": 3.828, "b": 6.624, "c": 13.786}, "sites": [["Ni", "4a", 0, 0.1969, 0], ["I", "4a", 0, 0.4693, 0.388], ["Br", "4a", 0, 0.1358, 0.5994]]}}, "values": {"formation_energy_eV_per_atom": -0.448, "energy_above_hull_meV_per_atom": 26, "band_gap_eV": 1.61, "gap_is_direct": false, "least_direct_gap_eV": 1.91, "density_g_per_cm3": 5.5, "volume_Å3_per_atom": 26.73, "magnetic_order": "antiferromagnetic", "kind_of_order_is_decided_in_this_method": true, "net_moment_μB_per_formula_unit": 0.0, "formation_energy_with_spin_orbit_eV_per_atom": -0.438, "band_gap_with_spin_orbit_eV": 1.22, "dimensions_of_bonding": 2, "is_polar": true, "nearest_neighbours_Å": {"Ni–Br": 2.61, "Ni–I": 2.71}, "neighbours": {"Ni": "3 Br at 2.61 Å and 3 I at 2.71 Å [NiBr₃I₃ octahedron, angles 88 to 94°]", "I": "3 Ni at 2.71 Å", "Br": "3 Ni at 2.61 Å"}, "shortest_distances_of_other_pairs_Å": {"Ni–Ni": 3.82}, "lowest_mixture_of_other_formulas": [{"formula": "NiBr2", "space_group": "R-3m", "share_of_atoms": 0.5, "formation_energy_eV_per_atom": -0.666, "structure_is_from": "the Materials Project"}, {"formula": "NiI2", "space_group": "R-3m", "share_of_atoms": 0.5, "formation_energy_eV_per_atom": -0.283, "structure_is_from": "the Materials Project"}], "energy_above_that_mixture_meV_per_atom": 26}, "notes_on_the_results": {"notes": ["The crystal's relaxation began in space group Cmc2_1 with 6 atoms in the primitive cell, and ended within 0.03 Å of the higher symmetry of space group P6_3mc.", "Through its 3 I and 3 Br, Ni shares edges with 6 Ni.", "The strongest bonds, judged by their lengths, form layers, and the shortest contact between those is I–Br at 4.03 Å.", "Occupations of the d shells' natural orbitals, out of 1 for each spin, with U = 2.4 eV on Ni: Ni, majority 1.00 × 5 and minority 1.00, 0.99 × 2, 0.23 × 2.", "The band gap is indirect, from A to a point near k = (0.25, 0.25, 0.11). The least direct gap lies at a point near k = (0.17, 0, 0.33). Here k is in the reciprocal axes of the conventional cell."]}, "run_times": {"relaxation_and_ground_state": ["Our DFT code, r²SCAN+U+rVV10 single point, 14 runs: from 10 s (6 atoms, 50 k-points, light settings) to 33 s (12 atoms, 32 k-points, spin-polarised, light settings) on 4 vCPUs (Intel Xeon), summing to 5.4 min.", "Our DFT code, r²SCAN+U+rVV10 single point, 3 runs (spin-polarised, light settings): from 9 s (12 atoms, 64 k-points) to 17 s (24 atoms, 16 k-points) on 16 vCPUs (Intel Xeon), summing to 41 s.", "Our DFT code, r²SCAN+U+rVV10 relaxation, 2 runs (6 atoms, spin-polarised): 28 s (72 k-points, 3 steps) and 52 s (48 k-points, 8 steps) on 4 vCPUs (Intel Xeon).", "Our DFT code, r²SCAN+U+rVV10 relaxation, 4 runs (6 atoms, spin-polarised): from 12 s (72 k-points, 4 steps) to 31 s (300 k-points, 4 steps) on 16 vCPUs (Intel Xeon), summing to 88 s.", "Our DFT code, r²SCAN+U+rVV10 single point with band energies, 2 runs (6 atoms, 300 k-points, spin-polarised): 29 s (bands at 146 k-points) and 41 s (bands at 84 k-points) on 16 vCPUs (Intel Xeon).", "Our DFT code, r²SCAN+U+rVV10 single point with band energies (6 atoms, 50 k-points, bands at 15 k-points, spin-polarised): 22 s on 4 vCPUs (Intel Xeon).", "Our DFT code, r²SCAN+U+rVV10+SOC single point with band energies, 2 runs (6 atoms, 50 k-points): 12 s (with a search for the band edges over many further k-points) and 20 s (bands at 15 k-points) on 16 vCPUs.", "Together these used 90 vCPU-minutes."]}}